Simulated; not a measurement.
{"formula": "YRh2GaGe", "space_group": "I4mm", "property": "electric field gradients and quadrupole couplings", "method": {"name": "r²SCAN", "program": "dft", "known_error": "In our tests on 74 crystals, 83 quadrupole couplings of various elements lay typically 10% from the measured ones, and within 25% four times in five, though small ones can be far off."}, "notes": ["The gradients are for atoms at rest. Vzz is the tensor's principal value of largest size. A coupling is the size of eQVzz/h, for the isotope's tabulated quadrupole moment Q (Stone, IAEA, INDC(NDS)-0833, 2021)."], "caution": "Some of these results are doubtful; see the notes after them.", "values": {"sites": {"Y": {"Vzz_1e21_V_per_m2": -5.82, "asymmetry": 0.0}, "Rh": {"Vzz_1e21_V_per_m2": -0.74, "asymmetry": 0.05}, "Ga": {"Vzz_1e21_V_per_m2": 1.82, "asymmetry": 0.0, "Vzz_axis": "along c (towards a neighbouring Ge)", "isotope": "69Ga", "quadrupole_coupling_size_MHz": 7.53, "highest_NQR_line_MHz": 3.76}, "Ge": {"Vzz_1e21_V_per_m2": 2.84, "asymmetry": 0.0, "isotope": "73Ge", "quadrupole_coupling_size_MHz": 13.4, "highest_NQR_line_MHz": 2.24}}}, "structure": {"cell": {"a": 4.156, "c": 10.14}, "sites": [["Y", "2a", 0, 0, 0], ["Rh", "4b", 0, 0.5, 0.2472], ["Ga", "2a", 0, 0, 0.3757], ["Ge", "2a", 0, 0, 0.6246]], "relaxed_in": "r²SCAN", "starting_structure": "a guess, made by putting other elements into another crystal's structure, and relaxing or resizing it with learned potentials"}, "ground_state": {"method": "r²SCAN", "program": "dft", "energy_above_hull_meV_per_atom": 0, "magnetic_order": "none"}, "notes_on_the_results": {"notes": ["By Löwdin's projections, Ga's p orbital along the axis of Vzz holds 0.77 electrons, and the two across it 0.84 each on average. These counts move charge from anions to cations, so they compare only between sites with like neighbours, and to about 0.03 electron. In our tests an imbalance of under 0.2 electron followed the gradient poorly.", "At Y, Rh and Ge, a coarser mesh of k-points may change the gradient by up to a quarter, or by 0.04 × 10²¹ V/m² where it is small."]}, "run_times": {"this_property": ["r²SCAN single point with electric field gradients, 2 runs (5 atoms): 22 s (2,025 k-points) and 48 s (4,608 k-points) on 4 vCPUs (AMD EPYC).", "r²SCAN single point (5 atoms, 972 k-points): 22 s on 4 vCPUs (AMD EPYC).", "Together these used 6.1 vCPU-minutes."]}}